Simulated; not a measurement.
{"formula": "LaSiP3", "space_group": "P2_1/c", "property": "self-trapping of a carrier as a small polaron", "of": {"carrier": "electron"}, "method": {"name": "r²SCAN supercell at one k-point, searched from several distortions in PBEsol, with the carrier's self-interaction avoided by taking its energy from an orbital of the distorted, neutral cell and its forces from a run with a twentieth of it, and corrected for the cell's size", "program": "VASP 6.6.1, with our DFT code for the permittivities, and pydefect 0.10.1 for the correction", "known_error": "In 34 cases in oxides and halides, of which only three were free holes, it agreed with measurement on whether a carrier traps itself."}, "notes": ["Only a few of the crystal's bonds and sites were distorted, so a trap elsewhere isn't ruled out."], "values": {"trapping_energy_eV": 0.0}, "structure": {"cell": {"a": 4.359, "b": 12.88, "c": 7.904, "beta": 93.62}, "sites": [["La", "4e", 0.1724, 0.1876, 0.0402], ["Si", "4e", 0.4724, 0.5542, 0.82], ["P", "4e", 0.1601, 0.058, 0.4555], ["P", "4e", 0.3213, 0.7099, 0.7429], ["P", "4e", 0.3321, 0.526, 0.3986]], "relaxed_in": "r²SCAN", "starting_structure": "a calculated one from the Open Quantum Materials Database"}, "ground_state": {"method": "r²SCAN", "program": "our DFT code", "energy_above_hull_meV_per_atom": 5, "magnetic_order": "none"}, "notes_on_the_results": {"notes": ["The supercell has 80 atoms, and its images lie 11.4 Å apart. In that cell, at one mean-value k-point, away from Γ, VASP relaxed three starting distortions with PBEsol, and then with r²SCAN the lowest that stayed localised and the likeliest that didn't. In r²SCAN, at that k-point, the undistorted cell's lowest empty orbital is 50% on P, 33% on La and 18% on Si, counting only what lies within spheres about the atoms, which would miss much of it if it is s-like.", "No self-trapped electron was found. Held on a bonded pair of P that were 2.18 Å apart, it costs 0.27 eV more than a free electron at the conduction-band bottom, and is on the verge of spreading out. So the trapping energy is given as 0. A large polaron, wider than the cell, isn't ruled out.", "A starting distortion around a single atom was calculated for La and Si, and for no other element. Much of the conduction-band bottom lies on La, whose 4f levels r²SCAN puts too low, so the result is less certain than usual.", "The remaining notes are on the crystal's structure and ground state.", "The crystal lies 5 meV per atom above another structure of this formula, one from the Materials Project in space group Pna2_1.", "At its size, the gap in r²SCAN is typically 20 to 40% too narrow, by our tests, and can be under half the real one."]}, "run_times": {"this_property": ["Our DFT code, r²SCAN single point (20 atoms, 24 k-points): 12 s on 4 vCPUs (AMD EPYC).", "Our DFT code, r²SCAN DFPT Γ-point phonons, permittivity and Born charges with their ground state (20 atoms, 56 k-points, further k-points of its own for the field's response): 2.0 min on 16 vCPUs (AMD EPYC).", "pydefect, finite-size charge corrections, 3 runs: 3 to 7 s each on 4 vCPUs (AMD EPYC), summing to 16 s."]}}